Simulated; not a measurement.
{"formula": "CaThV2O8", "space_group": "I-4m2", "property": "Bader charges", "method": {"name": "r²SCAN, with Bader's analysis of the density", "program": "our DFT code", "known_error": "In our tests on over 100 crystals, our DFT code's and VASP's mean charges of an element differed by 0.01 e in the median, and by about 0.3 e at most, in perchlorates, where our DFT code's match a calculation with all the electrons."}, "notes": ["A Bader charge is not an oxidation state: in a salt it's usually smaller, and in an alloy it also counts how the atoms share the space.", "Our own script averages the atoms' charges, and gives any maximum of the density on a bond between two like atoms of a non-metal or metalloid to those atoms.", "The values leave out spin–orbit coupling.", "The remaining notes are on the crystal's structure and ground state.", "In our tests on thirteen oxides of pentavalent V, the gap in r²SCAN was from 13% narrower than the measured one to 30% wider, and more often wider."], "values": {"mean_charges_e": {"Ca": 1.66, "Th": 2.87, "V": 2.26, "O": -1.13}, "mean_basin_volumes_Å3": {"Ca": 11.6, "Th": 17.0, "V": 7.5, "O": 15.8}}, "structure": {"cell": {"a": 7.279, "c": 6.424}, "sites": [["Ca", "2a", 0, 0, 0], ["Th", "2c", 0, 0.5, 0.25], ["V", "2b", 0, 0, 0.5], ["V", "2d", 0, 0.5, 0.75], ["O", "8i", 0.1834, 0, 0.6657], ["O", "8i", 0.3215, 0, 0.0768]], "relaxed_in": "r²SCAN", "starting_structure": "a calculated one, made by putting other elements into a structure from the Materials Project or the Crystallography Open Database and relaxing it with the learned potential PET-OMat"}, "ground_state": {"method": "r²SCAN", "program": "our DFT code", "energy_above_hull_meV_per_atom": 0, "magnetic_order": "none"}, "run_times": {"this_property": ["Our DFT code, r²SCAN single point with Bader charges (12 atoms, 6×6×6 k-mesh): 23 s on 4 vCPUs (Intel Xeon)."]}}